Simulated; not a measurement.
{"series": "Guests making the same hops into vacancies of amorphous W₃₉Si₂₃N₃₈, in which only the guest changes", "guest": "Mg", "host": "amorphous W₃₉Si₂₃N₃₈", "what": "One Mg atom on a site of W, hopping into a vacancy of that site's element beside it. A real glass needn't diffuse by vacancies, which can close up, above all when it's warm.", "method": "Plane-wave PAW DFT in our DFT code, in neutral cells at the host's own lattice, with a Gaussian smearing of 0.1 eV and no vibrational terms. r²SCAN relaxed the atoms to about 0.025 eV/Å, and ran climbing-image elastic bands to 0.06, at the one k-point (¼, ¼, ¼) and without the program's default test that a top has only one unstable direction. Its energies are single points with a search for lower electronic states, on a shifted 2×2×2 mesh, with a smooth cutoff centred on 510 eV, and are extrapolated to no smearing. PBEsol and RPBE have the same structures, scaled to the host's volume in that functional, with no relaxation or search of their own, so a very low barrier can come out negative. They start from r²SCAN's state, or for a foreign guest from V to Ni afresh, with a moment on it.", "search": "The learned potential PET-MAD-S 1.6 tried 24 random vacancies, each with up to three of its nearest like atoms. 21 stayed open at both ends of a hop with a barrier, and each took its easiest such hop. r²SCAN ran 12 of them for the host's own atom, and these are among those that it confirmed. So they aren't a fair sample of all its sites, and probably favour that atom over a guest. A guest starts from that atom's band. The potential also relaxed three bowed paths for it, and r²SCAN ran the lowest that went another way, if that was about as low. Other neighbours' hops, and the vacancy's way back round the guest, weren't tried.", "definitions": "The substitution energy is that of exchanging a host atom for the guest, with both elements as reservoirs. It and the binding count from any lower state to which the host relaxed once its atom was put back (host_settled_by_eV). A vacancy's formation energy is against its own element too. The binding is positive where the guest makes the vacancy cheaper to form. The barrier is the path's top over its start. The activation over the host's own atom is the guest's barrier, less that atom's on the same hop and less the binding. An element's reference is its crystal, relaxed in each functional: hexagonal close-packed Mg; body-centred cubic W. A rate is (kT/h) exp(−barrier/kT), with that prefactor assumed, for a guest that is already at the start. It ignores the hop back, and so is no rate of diffusion. Neighbours lie within 0.45 Å of the sum of the two covalent radii. Charges and volumes are Bader's, and are null where the program warned of unstable basins at or beside the guest, and for Be, whose charges proved erratic. Moments are Hirshfeld's, and in a host that is otherwise no magnet a small one on the cell alone may be an artefact. atoms_near lists those within 3.6 Å of the guest, by their x, y and z from it in Å. band is at the one k-point, and gives each image's distance of the guest from its start in Å, and its energy in eV. Of the other bands, an unfinished one was usually stopped as too high, so its top is no saddle, and one to no well ends under 0.05 eV below its top. band's_warnings are the program's own codes. estimated_change_at_a_relaxed_volume_eV comes from the pressures and the bulk modulus, and isn't included in any value.", "lab_check": "This sort of host hasn't been checked. In metallic glasses, changes between guests in the main method's mean activation over the host's own atom missed those in measured activation energies of diffusion by 105% of their size.", "known_errors": "Sites differ, and one guest's barriers in one host scatter by a median 60% of their mean. A missed path leaves a barrier too high. Twice as many bowed paths from another seed moved 48 barriers by a mean of 0.000 eV (0.0% of their mean size). Going from the one k-point to the mesh moved 1309 barriers of voids and vacancies by a mean of 0.05 eV (5% of their mean size), and a 3×3×3 mesh then moved 16 voids' barriers by a mean of 0.02 eV (1% of their mean size). VASP's r²SCAN, on the same structures, differed from 23 barriers by a mean of 0.005 eV (0.5% of their mean size). The test of a top's order left 13 voids' barriers unchanged, 12 of them in metallic glasses. Three more, in trial cells of nitrides, gave no comparison, as the repeat found a lower start. No larger cell was tried.", "the_host": {"cells": "3 periodic cells with no surface, chosen from four or five for a low energy and no strong Bragg peak, though so small a cell can be partly ordered or demixed. Learned potentials quenched them from the melt (NEP89, under 1 GPa, at about 7 and 30 K/ps), with springs to keep hot anions from pairing. The learned PET-MAD-S 1.6 annealed each briefly and kept whichever of 330 or more local disturbances, swaps of unlike atoms among them, lowered it, and r²SCAN relaxed it to about zero stress. Such a glass can still settle further, and a deposited film can be more porous, less pure or crystalline.", "atoms_in_a_cell": {"N": 43, "Si": 26, "W": 43}, "in_r²SCAN_without_spin": {"density_g_cm3": 10.99, "one_cell's_rough_bulk_modulus_GPa": 190, "states_at_the_Fermi_level_per_eV_and_atom": 0.27, "mean_Bader_charges_e": {"N": -1.89, "Si": 1.61, "W": 0.91}}}, "over_the_hops": {"on_W_sites": {"substitution_energy_eV": {"count": 4, "mean": {"r²SCAN": -0.49, "PBEsol": -0.31, "RPBE": -0.4}, "r²SCAN's_range": [-1.76, 0.8], "r²SCAN's_standard_error": 0.63, "methods'_agreement_beyond_0.05_eV": {"on_each_member's_sign": {"agree": 4, "disagree": 0}, "on_each_pair's_order": {"agree": 6, "disagree": 0}}}, "activation_over_the_host's_own_atom_eV": {"count": 2, "mean": {"r²SCAN": -0.8, "PBEsol": -0.75, "RPBE": -0.76}, "r²SCAN's_range": [-1.5, -0.09], "r²SCAN's_standard_error": 0.71, "methods'_agreement_beyond_0.05_eV": {"on_each_member's_sign": {"agree": 1, "disagree": 1}, "on_each_pair's_order": {"agree": 1, "disagree": 0}}}}}, "hops": [{"hop": 1, "cell": 1, "between_sites_of": "W", "substitution_energy_eV": {"r²SCAN": -1.76, "PBEsol": -1.53, "RPBE": -1.56}, "activation_over_the_host's_own_atom_eV": {"r²SCAN": -0.09, "PBEsol": 0.09, "RPBE": -0.06}, "barrier_of_the_host's_own_atom_eV": {"r²SCAN": 1.34, "PBEsol": 1.42, "RPBE": 1.16}, "vacancy's_formation_energy_with_no_guest_eV": {"PBEsol": 0.91, "RPBE": 0.62}, "host_settled_by_eV": {"r²SCAN": 0.01}, "in_r²SCAN": {"with_no_vacancy": {"distance_from_the_site_Å": 0.9, "neighbours": {"N": {"count": 2, "shortest_Å": 2.0, "mean_Å": 2.09}, "Si": {"count": 2, "shortest_Å": 2.63, "mean_Å": 2.66}, "W": {"count": 7, "shortest_Å": 3.01, "mean_Å": 3.19}}, "charge_e": 1.68, "volume_Å³": 5.5, "moment_μB": 0.0}, "at_the_start": {"neighbours": {"N": {"count": 3, "shortest_Å": 2.12, "mean_Å": 2.27}, "Si": {"count": 2, "shortest_Å": 2.61, "mean_Å": 2.65}, "W": {"count": 5, "shortest_Å": 2.93, "mean_Å": 3.11}}, "charge_e": 1.68, "volume_Å³": 5.5, "moment_μB": 0.0}, "at_the_top": {"neighbours": {"N": {"count": 2, "shortest_Å": 1.99, "mean_Å": 2.27}, "Si": {"count": 1, "shortest_Å": 2.46, "mean_Å": 2.46}, "W": {"count": 7, "shortest_Å": 2.78, "mean_Å": 3.05}}, "charge_e": 1.64, "volume_Å³": 5.7, "moment_μB": 0.0, "atoms_near": "N -1.96 0.33 -0.03; Si 2.41 0.13 -0.45; N 0.78 -0.16 2.42; W 1.90 -1.60 1.24; W 1.10 1.83 -2.03; W -2.44 -1.58 0.48; W -1.98 1.97 -0.96; W -0.61 -1.76 2.36; Si 0.09 3.11 -0.22; Si -0.62 0.37 -3.10; W -2.70 0.94 1.76; W -0.21 -3.38 0.34; N 0.58 -3.06 -1.49"}, "moving_most_across_the_top": "the guest", "at_the_end": {"neighbours": {"N": {"count": 2, "shortest_Å": 2.03, "mean_Å": 2.07}, "Si": {"count": 2, "shortest_Å": 2.5, "mean_Å": 2.6}, "W": {"count": 10, "shortest_Å": 2.89, "mean_Å": 3.1}}, "charge_e": 1.67, "volume_Å³": 5.0, "moment_μB": 0.0}, "jump_Å": 2.47, "neighbours_left_behind": 4, "other_atoms_that_moved_over_1_Å": [], "band": [[0.0, 0.0], [0.4, 0.2], [1.0, 0.59], [1.6, 0.8], [1.8, 0.76], [2.2, 0.59], [2.5, 0.51]], "moved_with_spin": false, "rise_in_the_cell's_pressure_from_start_to_top_GPa": 0.74, "estimated_change_at_a_relaxed_volume_eV": {"barrier": -0.01}}}, {"hop": 2, "cell": 1, "between_sites_of": "W", "no_binding": "Beside the vacancy the guest led to an arrangement that is lower for the host's own atom too, and that gain would count as binding.", "doubts": ["Some of these results are doubtful; see the notes after them."], "substitution_energy_eV": {"r²SCAN": -1.35, "PBEsol": -1.15, "RPBE": -1.23}, "barrier_of_the_host's_own_atom_eV": {"r²SCAN": 1.41, "PBEsol": 1.29, "RPBE": 1.21}, "in_r²SCAN": {"with_no_vacancy": {"distance_from_the_site_Å": 0.4, "neighbours": {"N": {"count": 2, "shortest_Å": 2.08, "mean_Å": 2.09}, "Si": {"count": 1, "shortest_Å": 2.75, "mean_Å": 2.75}, "W": {"count": 5, "shortest_Å": 2.79, "mean_Å": 2.98}}, "charge_e": 1.65, "volume_Å³": 5.8, "moment_μB": 0.0}, "at_the_start": {"neighbours": {"N": {"count": 3, "shortest_Å": 1.94, "mean_Å": 2.12}, "Si": {"count": 2, "shortest_Å": 2.62, "mean_Å": 2.67}, "W": {"count": 3, "shortest_Å": 2.8, "mean_Å": 3.1}}, "charge_e": 1.66, "volume_Å³": 5.8, "moment_μB": 0.0}, "at_the_top": {"neighbours": {"N": {"count": 3, "shortest_Å": 1.97, "mean_Å": 2.17}, "Si": {"count": 2, "shortest_Å": 2.67, "mean_Å": 2.72}, "W": {"count": 4, "shortest_Å": 2.83, "mean_Å": 3.18}}, "charge_e": 1.67, "volume_Å³": 5.9, "moment_μB": 0.0}, "moving_most_across_the_top": "N, 2.0 Å from the guest", "at_the_end": {"neighbours": {"N": {"count": 2, "shortest_Å": 1.96, "mean_Å": 2.08}, "Si": {"count": 2, "shortest_Å": 2.61, "mean_Å": 2.69}, "W": {"count": 2, "shortest_Å": 2.66, "mean_Å": 2.97}}, "charge_e": 1.64, "volume_Å³": 6.1, "moment_μB": 0.0}, "jump_Å": 1.86, "neighbours_left_behind": 4, "other_atoms_that_moved_over_1_Å": [], "band": [[0.0, 0.0], [0.1, 0.11], [0.3, -0.07], [0.6, -0.15], [0.6, -0.24], [0.7, -0.58], [1.0, -0.63], [1.1, -0.64], [1.1, -0.14], [1.4, 0.07], [1.9, 0.07]], "band's_warnings": ["neb_end_point"], "moved_with_spin": false, "rise_in_the_cell's_pressure_from_start_to_top_GPa": 0.08, "estimated_change_at_a_relaxed_volume_eV": {"barrier": 0.0}}, "notes_on_the_results": {"doubts": ["Between its ends the band dips 0.6 eV below both, so the barrier isn't that of leaving the lowest state on the way.", "The end lies under 0.05 eV below the top, on the band or in the single points, so the guest may fall straight back.", "At the end, the guest lies over 1 Å from its place in the hop of the host's own atom."]}}, {"hop": 3, "cell": 2, "between_sites_of": "W", "no_barrier": "From both sites the guest relaxed to within 1 Å of one place, so it makes no hop between them.", "substitution_energy_eV": {"r²SCAN": 0.8, "PBEsol": 0.89, "RPBE": 0.76}, "barrier_of_the_host's_own_atom_eV": {"r²SCAN": 0.93, "PBEsol": 0.76, "RPBE": 0.6}, "vacancy's_formation_energy_with_no_guest_eV": {"r²SCAN": 1.03, "PBEsol": 1.45, "RPBE": 1.05}, "in_r²SCAN": {"with_no_vacancy": {"distance_from_the_site_Å": 0.2, "neighbours": {"N": {"count": 2, "shortest_Å": 2.25, "mean_Å": 2.3}, "Si": {"count": 3, "shortest_Å": 2.53, "mean_Å": 2.63}, "W": {"count": 10, "shortest_Å": 2.76, "mean_Å": 3.13}}, "charge_e": 1.65, "volume_Å³": 5.0, "moment_μB": 0.0}, "at_the_start": {"neighbours": {"N": {"count": 1, "shortest_Å": 2.26, "mean_Å": 2.26}, "Si": {"count": 3, "shortest_Å": 2.55, "mean_Å": 2.69}, "W": {"count": 7, "shortest_Å": 2.92, "mean_Å": 3.06}}, "charge_e": 1.63, "volume_Å³": 5.7, "moment_μB": 0.0}}}, {"hop": 4, "cell": 3, "between_sites_of": "W", "substitution_energy_eV": {"r²SCAN": 0.35, "PBEsol": 0.54, "RPBE": 0.42}, "activation_over_the_host's_own_atom_eV": {"r²SCAN": -1.5, "PBEsol": -1.58, "RPBE": -1.47}, "barrier_of_the_host's_own_atom_eV": {"r²SCAN": 2.19, "PBEsol": 2.25, "RPBE": 2.16}, "in_r²SCAN": {"with_no_vacancy": {"distance_from_the_site_Å": 0.2, "neighbours": {"N": {"count": 2, "shortest_Å": 2.0, "mean_Å": 2.13}, "Si": {"count": 3, "shortest_Å": 2.62, "mean_Å": 2.73}, "W": {"count": 7, "shortest_Å": 2.71, "mean_Å": 2.96}}, "charge_e": 1.64, "volume_Å³": 4.9, "moment_μB": 0.0, "cell's_moment_μB": 0.5}, "at_the_start": {"neighbours": {"N": {"count": 2, "shortest_Å": 2.0, "mean_Å": 2.07}, "Si": {"count": 3, "shortest_Å": 2.6, "mean_Å": 2.7}, "W": {"count": 6, "shortest_Å": 2.83, "mean_Å": 3.0}}, "charge_e": 1.64, "volume_Å³": 5.1, "moment_μB": 0.0, "atoms_near": "N -0.64 0.24 1.88; N -1.11 -1.67 -0.77; Si 0.36 -2.55 -0.33; Si 1.73 0.95 -1.70; W -0.84 1.61 -2.17; Si -2.24 -0.35 1.80; W 0.93 1.04 2.55; W 2.81 0.48 0.59; W -2.34 -0.44 -1.73; N -3.08 0.09 0.32; W 0.24 -1.50 -2.83; W -0.91 3.04 0.52; Si 1.61 2.89 0.06; N -2.37 -2.04 1.68; N 2.78 -1.77 1.32"}, "at_the_top": {"neighbours": {"N": {"count": 2, "shortest_Å": 1.94, "mean_Å": 2.01}, "Si": {"count": 3, "shortest_Å": 2.42, "mean_Å": 2.61}, "W": {"count": 3, "shortest_Å": 2.74, "mean_Å": 2.96}}, "charge_e": 1.65, "volume_Å³": 5.6, "moment_μB": 0.0, "atoms_near": "N -0.96 1.11 1.27; N -1.34 -1.19 -1.06; Si 0.26 -1.86 -1.52; Si 1.12 0.86 -2.21; W 0.75 1.79 1.94; W 2.56 1.04 -0.06; Si -2.48 0.32 1.22; N 2.51 -1.11 0.65; N -2.56 -1.39 1.20; W -2.51 0.09 -2.25; N -3.34 0.67 -0.26"}, "moving_most_across_the_top": "the guest", "at_the_end": {"neighbours": {"N": {"count": 4, "shortest_Å": 2.15, "mean_Å": 2.22}, "Si": {"count": 2, "shortest_Å": 2.61, "mean_Å": 2.7}, "W": {"count": 5, "shortest_Å": 2.95, "mean_Å": 3.17}}, "charge_e": 1.7, "volume_Å³": 5.3, "moment_μB": 0.0}, "jump_Å": 2.63, "neighbours_left_behind": 7, "other_atoms_that_moved_over_1_Å": [], "band": [[0.0, 0.0], [0.0, 0.07], [0.1, 0.09], [0.2, 0.17], [0.4, 0.42], [0.9, 0.59], [1.3, 0.42], [1.7, 0.04], [2.2, -0.56], [2.5, -0.89], [2.6, -0.98]], "moved_with_spin": false, "rise_in_the_cell's_pressure_from_start_to_top_GPa": 0.23, "estimated_change_at_a_relaxed_volume_eV": {"barrier": 0.0}}}], "run_times": ["r²SCAN relaxations and elastic bands in our DFT code, for a hop into a vacancy, 4 runs (111 atoms): 34 to 45 s each on one H200.", "searches for lower electronic states, and single points in r²SCAN, PBEsol and RPBE, in our DFT code, 6 runs (111 to 112 atoms): 32 to 93 s each on one H200.", "a search for paths on the learned potential PET-MAD-S 1.6, 4 runs (111 atoms): 543 to 702 s each on 4 vCPUs (AMD EPYC, Intel Xeon).", "r²SCAN relaxations and elastic bands in our DFT code, for a hop into a vacancy, 4 runs (111 atoms): 17 to 51 s each on one H100.", "searches for lower electronic states, and single points in r²SCAN, PBEsol and RPBE, in our DFT code, 10 runs (111 to 112 atoms): 29 to 97 s each on one H100.", "r²SCAN relaxations in our DFT code, of a guest on the host's site, 4 runs (112 atoms): 129 to 236 s each on 8 vCPUs (AMD EPYC 9755).", "r²SCAN relaxation of an element's crystal in our DFT code, 2 runs (1 to 2 atoms): 7 to 9 s each on 8 vCPUs (AMD EPYC).", "PBEsol relaxation of an element's crystal in our DFT code, 2 runs (1 to 2 atoms): 6 to 7 s each on 8 vCPUs (AMD EPYC).", "RPBE relaxation of an element's crystal in our DFT code, 2 runs (1 to 2 atoms): 7 to 8 s each on 8 vCPUs (AMD EPYC)."]}